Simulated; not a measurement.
{"material": "amorphous Ta₃₉Zr₃₁Hf₃₀ oxide", "family": "amorphous high-κ oxides", "design": {"base": "Ta", "second": "Zr", "second_percent": 31, "third": "Hf", "third_percent": 30, "fourth": null, "fourth_percent": 0, "nitrogen": 0}, "nominal_atomic_percent": {"Hf": 9.39, "O": 68.7, "Ta": 12.21, "Zr": 9.7}, "method": "One cell of this glass, which learned potentials quenched from the melt and DFT then relaxed. One cell's values scatter about the glass's. Springs kept the hot anions from pairing. So fast a quench leaves more disorder than a real glass has, and the composition may really crystallise or unmix. VASP then calculated the cells in r²SCAN+rVV10 at one k-point, without spin. A cell counts as relaxed if no force is over 0.15 eV/Å. A learned potential proposes how the ions follow a strain or a field, and directions in which it slides are pinned. That can leave one cell's modulus a fifth too high. The moduli are Voigt's averages, an upper bound. Neighbours are counted within 1.32 times the cation's usual distance to its three nearest anions, and their means are over the cations. The mean bond length averages each kind of bond's median. The formation energy is from the elements' crystals and molecules, whose runs had their own cutoff and k-meshes, with no correction. The electrons' responses are plain r²SCAN's. The spectrum is of independent electrons on a finer mesh, with the empty bands raised by HSE06's shift. Tauc's line is fitted where α is 30,000 to 200,000 per cm, and no gap is given where it ends well below the cells' lowest transitions. The index is at 633 nm, from ε∞ in a finite field, with that spectrum's dispersion.", "check_against_measurements": {"summary": "Against measurements on dense films and bulk glasses of oxides and oxynitrides, this method's mean error, and its root-mean-square error in a change, were: density 1% low and 5% (45 cases); Young's modulus 18% low and 21% (29 cases); index 1% high and 3% (34 cases); dielectric constant κ 3% low and 37% (76 cases); Tauc gap 13% low and 23% (31 cases, and 1 with no value). Over amorphous materials of all sorts, they were 1% high and 2% for 50 bond lengths, and 1% high and 13% for 53 coordination numbers. No formation energy or thermal conductivity was compared.", "properties": {"density": {"bar": "met", "least_change_taken_as_resolved": "12%"}, "Young's modulus": {"bar": "missed, with an error in a change of 21% (23% among films), against a bar of 11% and 64% for predicting no change", "least_change_taken_as_resolved": "26%"}, "refractive index": {"bar": "missed, with an error in a change of 4.1% among films, against a bar of 3.5% and 19% for predicting no change", "least_change_taken_as_resolved": "7%"}, "dielectric constant κ": {"bar": "missed, with an error in a change of 37% (45% among films), against a bar of 15% and 90% for predicting no change", "least_change_taken_as_resolved": "57%"}, "Tauc gap": {"bar": "missed, with an error in a change of 23%, against a bar of 9% and 39% for predicting no change", "least_change_taken_as_resolved": "26%"}, "mean bond length": {"bar": "missed, with an error in a change of 2.7% among films, against a bar of 2% and 22% for predicting no change", "least_change_taken_as_resolved": "4%"}, "mean coordination number": {"bar": "missed, with an error in a change of 13% (15% among films), against a bar of 10% and 69% for predicting no change", "least_change_taken_as_resolved": "17%"}}}, "known_limit": "In the comparison with measurements, five of nine films with much La or Zr had a calculated κ of 1.6 to 1.8 times the measured one, though two of LaLuO₃ had a third too little. So a rise in κ that comes from adding either may not be real.", "atoms_in_the_cell": {"Hf": 9, "O": 68, "Ta": 12, "Zr": 10}, "density_g_per_cm3": 7.506, "youngs_modulus_gpa": 130.411, "mean_coordination": 6.194, "mean_bond_length_angstrom": 2.058, "formation_energy_ev_per_atom": -3.429, "static_dielectric_constant": 18.833, "refractive_index": 2.119, "tauc_gap_ev": 5.146, "bulk_modulus_gpa": 107.108, "shear_modulus_gpa": 50.271, "electronic_dielectric_constant": 4.334, "hse06_gap_between_levels_at_gamma_ev": 4.92, "failures": [], "structure_from_the_learned_potential": {"cubic_cell_side_angstrom": 10.86, "positions_angstrom": {"Hf": [[5.16, 5.048, 3.418], [7.534, 5.358, 8.389], [4.55, 1.908, 4.114], [7.725, 7.305, 3.02], [9.555, 6.847, 5.687], [10.021, 4.29, 3.491], [9.188, 1.466, 1.785], [1.58, 2.757, 1.329], [7.629, 4.508, 0.817]], "O": [[6.571, 8.991, 3.235], [7.206, 6.194, 10.197], [1.358, 3.211, 6.2], [3.022, 0.781, 5.283], [1.769, 8.159, 2.096], [3.187, 4.789, 9.245], [0.392, 10.006, 8.45], [5.617, 3.147, 2.885], [2.64, 2.076, 3.183], [3.069, 10.237, 7.827], [5.828, 2.453, 5.686], [2.458, 9.645, 10.609], [5.598, 5.734, 7.615], [0.081, 7.747, 4.342], [9.603, 3.095, 5.027], [7.795, 6.994, 6.971], [10.204, 10.346, 1.621], [6.207, 9.064, 6.043], [6.912, 3.424, 8.267], [3.789, 4.001, 4.607], [1.828, 7.489, 8.771], [5.381, 0.182, 7.269], [6.962, 9.74, 10.268], [5.607, 4.261, 0.254], [6.761, 5.708, 2.229], [0.127, 5.287, 5.408], [1.658, 0.788, 0.817], [7.104, 1.009, 8.647], [0.448, 4.148, 8.549], [9.063, 0.679, 10.677], [0.285, 0.647, 5.623], [4.092, 7.746, 6.591], [10.192, 6.377, 9.49], [9.627, 2.205, 7.771], [5.492, 0.083, 4.523], [8.72, 4.199, 9.844], [4.329, 6.838, 10.176], [10.524, 2.948, 0.399], [10.599, 7.826, 7.003], [9.112, 5.013, 7.065], [3.791, 9.008, 3.959], [1.47, 10.26, 3.218], [0.004, 8.659, 10.783], [8.183, 0.534, 3.179], [0.088, 1.92, 2.87], [8.626, 3.391, 2.379], [4.574, 1.152, 10.195], [9.603, 5.408, 1.182], [2.116, 2.596, 9.983], [4.756, 0.735, 2.216], [5.938, 8.224, 8.479], [7.983, 8.052, 1.198], [1.194, 4.27, 3.281], [6.071, 6.463, 4.639], [3.521, 3.243, 1.126], [2.534, 6.564, 4.547], [4.026, 2.674, 7.811], [8.963, 8.916, 8.98], [1.492, 4.879, 0.488], [8.902, 5.887, 3.922], [7.367, 2.412, 0.499], [4.924, 8.798, 1.153], [1.696, 1.444, 7.958], [2.641, 5.178, 6.919], [8.272, 10.58, 6.524], [3.969, 5.9, 2.214], [1.961, 9.292, 5.734], [8.488, 8.348, 4.644]], "Ta": [[10.625, 4.828, 10.567], [10.291, 3.562, 6.7], [0.014, 8.03, 8.822], [1.334, 10.671, 7.045], [4.963, 9.748, 2.707], [5.959, 7.193, 6.401], [1.161, 9.69, 1.113], [1.776, 8.243, 4.032], [2.064, 4.809, 5.05], [2.229, 3.433, 8.212], [1.343, 1.01, 4.088], [5.73, 2.063, 7.474]], "Zr": [[6.093, 7.915, 10.505], [3.698, 5.171, 0.377], [7.599, 10.243, 4.746], [5.287, 2.258, 0.815], [2.753, 0.593, 9.734], [8.924, 9.495, 0.103], [8.496, 2.148, 9.429], [3.507, 6.594, 8.272], [4.164, 9.883, 6.041], [7.185, 9.863, 8.089]]}}, "structure_relaxed_by_dft": {"cubic_cell_side_angstrom": 10.853, "positions_angstrom": {"Hf": [[5.18, 5.04, 3.43], [7.543, 5.373, 8.391], [4.544, 1.916, 4.105], [7.708, 7.301, 3.044], [9.549, 6.845, 5.697], [10.015, 4.317, 3.45], [9.172, 1.477, 1.77], [1.59, 2.742, 1.306], [7.622, 4.515, 0.818]], "O": [[6.572, 8.99, 3.255], [7.194, 6.19, 10.203], [1.362, 3.197, 6.167], [3.016, 0.785, 5.262], [1.775, 8.141, 2.104], [3.182, 4.771, 9.242], [0.406, 10.008, 8.5], [5.621, 3.137, 2.875], [2.641, 2.08, 3.156], [3.055, 10.243, 7.822], [5.838, 2.439, 5.684], [2.475, 9.623, 10.614], [5.605, 5.738, 7.621], [0.085, 7.711, 4.337], [9.595, 3.106, 4.988], [7.801, 7.013, 6.984], [10.193, 10.342, 1.622], [6.205, 9.071, 6.037], [6.924, 3.439, 8.264], [3.805, 3.988, 4.605], [1.796, 7.46, 8.757], [5.371, 0.183, 7.274], [6.953, 9.742, 10.283], [5.614, 4.255, 0.247], [6.762, 5.705, 2.232], [0.146, 5.29, 5.412], [1.639, 0.778, 0.803], [7.106, 1.022, 8.648], [0.45, 4.153, 8.537], [9.056, 0.681, 10.663], [0.273, 0.645, 5.614], [4.093, 7.757, 6.614], [10.132, 6.369, 9.469], [9.618, 2.21, 7.74], [5.486, 0.084, 4.512], [8.717, 4.212, 9.843], [4.323, 6.831, 10.165], [10.512, 2.944, 0.375], [10.579, 7.872, 6.991], [9.098, 5.014, 7.039], [3.789, 8.995, 3.982], [1.469, 10.258, 3.21], [10.851, 8.639, 10.786], [8.149, 0.532, 3.145], [0.085, 1.932, 2.845], [8.613, 3.391, 2.375], [4.578, 1.141, 10.176], [9.627, 5.39, 1.209], [2.105, 2.573, 9.972], [4.747, 0.74, 2.212], [5.945, 8.219, 8.479], [7.97, 8.037, 1.216], [1.205, 4.272, 3.276], [6.073, 6.472, 4.637], [3.53, 3.22, 1.104], [2.554, 6.561, 4.549], [4.023, 2.672, 7.803], [8.946, 8.906, 8.99], [1.5, 4.868, 0.483], [8.881, 5.878, 3.944], [7.38, 2.415, 0.495], [4.926, 8.772, 1.183], [1.679, 1.452, 7.933], [2.638, 5.156, 6.913], [8.273, 10.566, 6.539], [3.982, 5.869, 2.219], [1.95, 9.287, 5.735], [8.495, 8.347, 4.653]], "Ta": [[10.625, 4.823, 10.544], [10.284, 3.567, 6.66], [10.834, 8.03, 8.824], [1.303, 10.659, 7.043], [4.959, 9.748, 2.728], [5.963, 7.204, 6.41], [1.162, 9.671, 1.117], [1.78, 8.239, 4.038], [2.071, 4.803, 5.029], [2.227, 3.423, 8.184], [1.341, 1.026, 4.082], [5.741, 2.063, 7.48]], "Zr": [[6.081, 7.907, 10.515], [3.703, 5.155, 0.373], [7.6, 10.242, 4.749], [5.302, 2.245, 0.81], [2.749, 0.58, 9.718], [8.912, 9.488, 0.132], [8.512, 2.16, 9.416], [3.486, 6.577, 8.266], [4.155, 9.881, 6.049], [7.181, 9.862, 8.102]]}}, "run_times": ["melt and quench on the learned potential PET-MAD-S 1.6 (with VASP's single points, to correct its pressure), 6 runs (99 atoms): 5,233 to 12,994 s each on 4 vCPUs (AMD EPYC, Intel Xeon).", "r²SCAN+rVV10 relaxation in VASP, 6 runs (99 atoms): 618 to 1,696 s each on 16 vCPUs (AMD EPYC).", "r²SCAN response to a field in VASP, 4 runs (99 atoms): 1,136 to 3,848 s each on 16 vCPUs (AMD EPYC, Intel Xeon).", "r²SCAN+rVV10 force constants in VASP, 4 runs (99 atoms): 610 to 996 s each on 16 vCPUs (AMD EPYC).", "r²SCAN+rVV10 elastic constants in VASP, 6 runs (99 atoms): 820 to 2,060 s each on 16 vCPUs (AMD EPYC, Intel Xeon).", "HSE06 levels in VASP, 4 runs (99 atoms): 171 to 573 s each on 16 vCPUs (AMD EPYC, Intel Xeon).", "r²SCAN optical spectrum in VASP, 4 runs (99 atoms): 752 to 1,386 s each on 16 vCPUs (AMD EPYC)."]}